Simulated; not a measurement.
{"formula": "CuPt2RhO6", "space_group": "Cmmm", "property": "magnetic moments under pressure", "method": {"name": "r²SCAN, from cells of slightly less and more volume with the shape and atoms relaxed, at 0 K", "program": "dft", "known_error": "In our tests of r²SCAN on three strongly magnetic metals, the net moment's fall with pressure was within 12% of the measured one in two of them, but three times too small in YFe₂, and in 29 crystals whose d ln m/d ln V was 1 or more, another meta-GGA found no magnetic order in half, and typically differed by a factor of two in the rest."}, "notes": ["The values leave out spin–orbit coupling.", "The remaining notes are on the crystal's structure and ground state.", "r²SCAN binds monovalent Cu in oxides too weakly against divalent Cu and the metal, by about 0.1 eV for each Cu atom in our test against measurement. So it makes Cu₂O unstable against CuO and Cu, though the real one is stable.", "Without a U, r²SCAN can turn an insulating oxide or halide with moments into a metal.", "The magnetic orders were compared without spin–orbit coupling, which is strong on Rh, and can change which is lowest.", "r²SCAN can give a metal moments that are too large, or that the real one lacks, and can choose the wrong order."], "structure": {"cell": {"a": 7.119, "b": 10.036, "c": 3.106}, "sites": [["Cu", "2a", 0, 0, 0], ["Pt", "4f", 0.25, 0.25, 0.5], ["Rh", "2b", 0.5, 0, 0], ["O", "4j", 0, 0.1443, 0.5], ["O", "8p", 0.2002, 0.3701, 0]], "relaxed_in": "r²SCAN", "starting_structure": "a calculated one from the Open Quantum Materials Database"}, "values": {"log_moment_slope_with_log_volume": 0.37, "hydrostatic_bulk_modulus_GPa": 213}, "ground_state": {"method": "r²SCAN", "program": "dft", "energy_above_hull_meV_per_atom": 81, "magnetic_order": "ferromagnetic"}, "notes_on_the_results": {"notes": ["With 2% less and more volume (steps of 0.02 in ln V), and the shape and atoms relaxed, in the same magnetic order, the pressure changes by +4.45 and −4.06 GPa, which is a bulk modulus of 213 GPa. Each 1% of volume changes a by 0.41%, b by 0.25% and c by 0.33%.", "The integral of the spin density's size, which is 0.18 μB per atom, changes by −0.71% when squeezed and by +0.77% when stretched, so d ln m/d ln V is 0.37. The net moment doesn't change."]}, "run_times": {"this_property": ["r²SCAN relaxation in a fixed cell, 6 runs (10 atoms, 784 k-points, spin-polarised): from 17 s (1 step) to 31 s (4 steps) on 16 vCPUs (AMD EPYC), summing to 2.4 min."]}}